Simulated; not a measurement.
{"material": "AlN with Sc on 50% of the cation sites, with the dopants filling adjacent basal planes in turn, stress-free", "wanted": "its permittivity, stiffness and piezoelectric constants", "series": ["AlN with 24 Sc on cation sites, in a cell of 48 formula units, stress-free: the dopants' arrangement changes", "AlN with n Sc on cation sites, in a cell of 48 formula units, with the dopants filling adjacent basal planes in turn, stress-free: the number n changes"], "method": "Plane-wave PAW DFT in our DFT code, at 0 K, in a neutral periodic cell of 48 formula units, Al24Sc24N48, with a smooth cutoff centred at 570 eV (510 in HSE06). Structures were searched with the learned potential PET-MAD, and relaxed on the forces of r²SCAN+rVV10. The cell's a and c are relaxed, and it keeps its hexagonal shape. Values in r²SCAN, PBEsol, LDA and HSE06 are each relaxed again in that functional, on its own lattice. Gaps are between the last filled and the first empty level on four k-points that include Γ, after a search for lower electronic states. Optical permittivities and Born charges are by perturbation theory, on k-points that our DFT code refines. The ions' harmonic response, the stiffness and the Berry phases are by finite differences on the k-point (¼, ¼, ¼), and in HSE06 on those four points.", "definitions": "Permittivities are relative and at fixed strain, stiffnesses are at fixed field, and piezoelectric constants are the proper ones. All are those of one domain, with no part from moving walls, hopping defects or a change of phase. Axis 3 is c, from a cation to the anion that it bonds along c, and the tensors are averaged about it. d33f = e33/C33 and e31f = e31 − e33·C13/C33 are a clamped film's, kt² = e33²/(e33² + ε₀·ε33·C33), and the sound speed is the longitudinal one at open circuit. The effective polar frequency is that at which one vibration with all the Born charges' strength would give the ions' part of the permittivity. The shifts are means along axis 3, for a field or a strain along it, and linearity is tested only there. Coordinations are Hoppe's effective ones.", "known_errors": ["Mean errors of r²SCAN+rVV10 against measurements at room temperature, with marks that were set beforehand: undoped wurtzites' stiffness, 5% on 15 values (mark 10%); undoped wurtzites' piezoelectric constants, 17% on 6 values (mark 20%); undoped wurtzites' static permittivity, 8% on 5 values (mark 15%); AlScN's stiffness, 5% on 14 values (mark 10%) and 8% on 6 changes with doping (mark 50%); AlScN's piezoelectric constants e, 10% on 11 values (mark 20%) and 22% on 2 changes with doping (mark 50%); AlScN's piezoelectric constants d, 13% on 7 values (mark 30%); d33 in wurtzite alloys other than AlScN, 57% on 4 values (mark 30%), which misses; their gain in d33, 37% on 6 changes with doping (mark 50%); AlN alloys' coupling, 36% on 7 values (mark 30%) and 65% on 2 changes with doping (mark 50%), which misses; AlN alloys' sound speed, 6% on 5 values (mark 7%) and 20% on 3 changes with doping (mark 50%); AlN alloys' static permittivity, 19% on 8 values (mark 20%); wurtzites' optical permittivity, 12% on 11 values (mark 10%) and 37% on 5 changes with doping (mark 50%), which misses.", "For AlN and its alloys alone, the sizes were off by these amounts: static permittivity −35 to +15% (9 values); constants e −13 to +24% (14 values); constants d −22 to +28% (9 values); coupling −4 to +94% (7 values); stiffness −16 to +14% (19 values); optical permittivity −6 to −3% (3 values).", "Most alloys' measured values are films' or resonators', and laboratories differ by up to about half, so that error may not all be the method's. Strained films, GaN's piezoelectric constants and hosts other than AlN, GaN and ZnO weren't checked against measurements.", "Against denser k-meshes, in three alloys, the semilocal permittivities, stiffnesses and e33 moved by 0.2% at most, and the shears' e by under 2%.", "In 8 polar cells VASP, along our DFT code's patterns of shifts, differed on average by 12.6% in the ions' part of ε33, 1.2% in e33 and 0.3% in C33.", "In 12 nitride alloys, the standard deviation between two or three quasi-random arrangements was 0 to 8% in e33, 1 to 12% in d33f and 0 to 5% in ε33."], "phases": {"wurtzite": {"static_permittivity_33": {"r²SCAN+rVV10": 11.73, "r²SCAN": 11.78, "PBEsol": 12.86, "LDA": 12.63, "HSE06": 11.52}, "static_permittivity_11": {"r²SCAN+rVV10": 10.45, "r²SCAN": 10.52, "PBEsol": 11.01, "LDA": 10.8, "HSE06": 10.18}, "optical_permittivity_33": {"r²SCAN+rVV10": 5.33, "r²SCAN": 5.3, "PBEsol": 5.88, "LDA": 5.85, "HSE06": 5.02}, "optical_permittivity_11": {"r²SCAN+rVV10": 5.39, "r²SCAN": 5.37, "PBEsol": 5.88, "LDA": 5.86, "HSE06": 5.07}, "e33_C_per_m2": {"r²SCAN+rVV10": 1.73, "r²SCAN": 1.66, "PBEsol": 1.93, "LDA": 2.04, "HSE06": 1.73}, "e31_C_per_m2": {"r²SCAN+rVV10": -0.54, "r²SCAN": -0.51, "PBEsol": -0.58, "LDA": -0.6, "HSE06": -0.54}, "e15_C_per_m2": {"r²SCAN+rVV10": -0.33, "r²SCAN": -0.31, "PBEsol": -0.31, "LDA": -0.33, "HSE06": -0.31}, "d33_pm_per_V": {"r²SCAN+rVV10": 15.0, "r²SCAN": 13.8, "PBEsol": 21.2, "LDA": 23.1, "HSE06": 14.7}, "d31_pm_per_V": {"r²SCAN+rVV10": -6.3, "r²SCAN": -5.7, "PBEsol": -8.7, "LDA": -9.5, "HSE06": -6.1}, "d15_pm_per_V": {"r²SCAN+rVV10": -4.9, "r²SCAN": -4.6, "PBEsol": -4.7, "LDA": -4.7, "HSE06": -4.3}, "d33f_pm_per_V": {"r²SCAN+rVV10": 7.68, "r²SCAN": 7.27, "PBEsol": 9.69, "LDA": 9.98, "HSE06": 7.67}, "e31f_C_per_m2": {"r²SCAN+rVV10": -1.55, "r²SCAN": -1.45, "PBEsol": -1.86, "LDA": -2.01, "HSE06": -1.54}, "thickness_coupling_kt2_percent": {"r²SCAN+rVV10": 11.4, "r²SCAN": 10.4, "PBEsol": 14.1, "LDA": 15.4, "HSE06": 11.5}, "C33_GPa": {"r²SCAN+rVV10": 226, "r²SCAN": 228, "PBEsol": 199, "LDA": 204, "HSE06": 226}, "C11_GPa": {"r²SCAN+rVV10": 282, "r²SCAN": 281, "PBEsol": 269, "LDA": 282, "HSE06": 285}, "C12_GPa": {"r²SCAN+rVV10": 120, "r²SCAN": 117, "PBEsol": 120, "LDA": 127, "HSE06": 120}, "C13_GPa": {"r²SCAN+rVV10": 132, "r²SCAN": 129, "PBEsol": 132, "LDA": 142, "HSE06": 131}, "C44_GPa": {"r²SCAN+rVV10": 67, "r²SCAN": 68, "PBEsol": 67, "LDA": 69, "HSE06": 72}, "sound_speed_along_c_km_per_s": {"r²SCAN+rVV10": 8.68, "r²SCAN": 8.7, "PBEsol": 8.27, "LDA": 8.33, "HSE06": 8.69}, "gap_eV": {"r²SCAN+rVV10": 3.48, "r²SCAN": 3.51, "PBEsol": 3.09, "LDA": 3.03, "HSE06": 4.45}, "lattice_constants_A": {"r²SCAN+rVV10": [3.301, 5.206], "r²SCAN": [3.305, 5.219], "PBEsol": [3.305, 5.173], "LDA": [3.278, 5.127], "HSE06": [3.305, 5.197]}, "what_explains_them_in_r²SCAN+rVV10": {"c_over_a": 1.577, "mean_u": 0.3861, "least_and_most_buckling_of_a_column_A": [0.59, 0.6], "volume_per_cation_site_A3": 24.56, "density_g_per_cm3": 3.379, "by_element": {"Sc": {"coordination": 3.9, "bond_A": 2.047, "bader_charge_e": 1.85, "born_charge_11_33_e": [3.21, 2.89], "shift_against_N_pm_per_MV_per_cm": 0.32, "shift_against_N_pm_per_percent_of_strain": 1.33}, "Al": {"coordination": 3.9, "bond_A": 1.944, "bader_charge_e": 2.48, "born_charge_11_33_e": [2.58, 2.97], "shift_against_N_pm_per_MV_per_cm": 0.26, "shift_against_N_pm_per_percent_of_strain": 1.11}, "N": {"coordination": 3.9, "bond_A": 1.992, "bader_charge_e": -2.17, "born_charge_11_33_e": [-2.9, -2.93]}}, "effective_polar_frequency_11_33_per_cm": [579, 523], "ions'_part_of_the_permittivity_33": {"linear": 6.4, "between fields of ±1 MV/cm": 6.39}, "with_the_ions_clamped": {"e33_C_per_m2": -0.6, "C33_GPa": 332}, "ions'_part_of_e33_C_per_m2": {"linear": 2.34, "between strains of ±0.5%": 2.34}}}}, "changes": {"from": "AlN with Sc on 50% of the cation sites, stress-free", "the wurtzite phase's static permittivity along c": {"r²SCAN+rVV10": -6.44, "r²SCAN": -5.24, "HSE06": -6.19, "methods_agree_on_the_sign": "yes"}, "the wurtzite phase's e33, in C/m²": {"r²SCAN+rVV10": -2.21, "r²SCAN": -1.94, "HSE06": -2.18, "methods_agree_on_the_sign": "yes"}, "the wurtzite phase's d33 with its plane clamped, in pm/V": {"r²SCAN+rVV10": -24.25, "r²SCAN": -20.44, "HSE06": -24.71, "methods_agree_on_the_sign": "yes"}, "the wurtzite phase's thickness coupling kt², in %": {"r²SCAN+rVV10": -32.5, "r²SCAN": -29.4, "HSE06": -33.2, "methods_agree_on_the_sign": "yes"}, "the wurtzite phase's C33, in GPa": {"r²SCAN+rVV10": 102, "r²SCAN": 98, "HSE06": 105, "methods_agree_on_the_sign": "yes"}}, "r²SCAN+rVV10_structure_of_the_wurtzite_phase": {"cell_A": [[9.903, 0.0, 0.0], [0.0, 11.434, 0.0], [0.0, 0.0, 10.412]], "fractional_positions": {"Sc": "0.0000 0.0000 0.9860; 0.1667 0.2500 0.9860; 0.9999 0.1667 0.2583; 0.1666 0.4167 0.2583; 0.0000 0.5000 0.9860; 0.1667 0.7500 0.9860; 0.9999 0.6667 0.2583; 0.1666 0.9167 0.2583; 0.3333 0.0000 0.9860; 0.5000 0.2500 0.9860; 0.3332 0.1667 0.2583; 0.4999 0.4167 0.2583; 0.3333 0.5000 0.9860; 0.5000 0.7500 0.9860; 0.3332 0.6667 0.2583; 0.4999 0.9167 0.2583; 0.6667 0.0000 0.9860; 0.8333 0.2500 0.9860; 0.6666 0.1667 0.2583; 0.8332 0.4167 0.2583; 0.6667 0.5000 0.9860; 0.8333 0.7500 0.9860; 0.6666 0.6667 0.2583; 0.8332 0.9167 0.2583", "Al": "0.0001 0.0000 0.5138; 0.1667 0.2500 0.5138; 0.0000 0.1667 0.7419; 0.1667 0.4167 0.7419; 0.0001 0.5000 0.5138; 0.1667 0.7500 0.5138; 0.0000 0.6667 0.7419; 0.1667 0.9167 0.7419; 0.3334 0.0000 0.5138; 0.5001 0.2500 0.5138; 0.3334 0.1667 0.7419; 0.5000 0.4167 0.7419; 0.3334 0.5000 0.5138; 0.5001 0.7500 0.5138; 0.3334 0.6667 0.7419; 0.5000 0.9167 0.7419; 0.6667 0.0000 0.5138; 0.8334 0.2500 0.5138; 0.6667 0.1667 0.7419; 0.8334 0.4167 0.7419; 0.6667 0.5000 0.5138; 0.8334 0.7500 0.5138; 0.6667 0.6667 0.7419; 0.8334 0.9167 0.7419", "N": "0.9999 0.0000 0.1900; 0.1665 0.2500 0.1900; 0.0001 0.1667 0.4646; 0.1668 0.4167 0.4646; 0.0000 0.0000 0.6955; 0.1667 0.2500 0.6955; 0.0000 0.1667 0.9221; 0.1666 0.4167 0.9221; 0.9999 0.5000 0.1900; 0.1665 0.7500 0.1900; 0.0001 0.6667 0.4646; 0.1668 0.9167 0.4646; 0.0000 0.5000 0.6955; 0.1667 0.7500 0.6955; 0.0000 0.6667 0.9221; 0.1666 0.9167 0.9221; 0.3332 0.0000 0.1900; 0.4999 0.2500 0.1900; 0.3334 0.1667 0.4646; 0.5001 0.4167 0.4646; 0.3334 0.0000 0.6955; 0.5000 0.2500 0.6955; 0.3333 0.1667 0.9221; 0.5000 0.4167 0.9221; 0.3332 0.5000 0.1900; 0.4999 0.7500 0.1900; 0.3334 0.6667 0.4646; 0.5001 0.9167 0.4646; 0.3334 0.5000 0.6955; 0.5000 0.7500 0.6955; 0.3333 0.6667 0.9221; 0.5000 0.9167 0.9221; 0.6665 0.0000 0.1900; 0.8332 0.2500 0.1900; 0.6668 0.1667 0.4646; 0.8334 0.4167 0.4646; 0.6667 0.0000 0.6955; 0.8334 0.2500 0.6955; 0.6666 0.1667 0.9221; 0.8333 0.4167 0.9221; 0.6665 0.5000 0.1900; 0.8332 0.7500 0.1900; 0.6668 0.6667 0.4646; 0.8334 0.9167 0.4646; 0.6667 0.5000 0.6955; 0.8334 0.7500 0.6955; 0.6666 0.6667 0.9221; 0.8333 0.9167 0.9221"}}, "run_times": ["one phase's search with PET-MAD, and its r²SCAN+rVV10 relaxations in our DFT code, 2 runs (96 atoms): 146 to 208 s each on 8 vCPUs (AMD EPYC).", "r²SCAN+rVV10 relaxations and responses to fields and strains, for 1 phase, in our DFT code (96 atoms): 828 s on 16 vCPUs (AMD EPYC).", "the phases relaxed again in r²SCAN, in our DFT code, with steps from PET-MAD (96 atoms): 55 s on 8 vCPUs (AMD EPYC).", "r²SCAN relaxations and responses to fields and strains, for 1 phase, in our DFT code (96 atoms): 591 s on 16 vCPUs (AMD EPYC).", "the phases relaxed again in PBEsol, in our DFT code, with steps from PET-MAD (96 atoms): 100 s on 8 vCPUs (Intel Xeon).", "PBEsol relaxations and responses to fields and strains, for 1 phase, in our DFT code (96 atoms): 411 s on 16 vCPUs (AMD EPYC).", "the phases relaxed again in LDA, in our DFT code, with steps from PET-MAD (96 atoms): 65 s on 8 vCPUs (AMD EPYC).", "LDA relaxations and responses to fields and strains, for 1 phase, in our DFT code (96 atoms): 473 s on 16 vCPUs (AMD EPYC).", "HSE06 relaxations and responses to fields and strains, for 1 phase, in our DFT code (96 atoms): 160 s on one H200."]}